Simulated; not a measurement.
{"formula": "SrMgF4", "space_group": "Cmc2_1", "property": "effective masses", "method": {"name": "r²SCAN without spin–orbit coupling or phonons, as the bare bands' conductivity masses, averaged over each edge's carriers at 300 K", "program": "The DFT code and BoltzTraP2 26.3.1"}, "notes": ["A carrier's mass is the harmonic mean over directions.", "The distance to the next band is the least at one k-point, among the states within 0.1 eV of the edge.", "Coordinates of k are in the reciprocal axes of the conventional cell.", "The remaining notes are on the crystal's structure and ground state.", "The gap of a halide in r²SCAN is typically 25 to 35% too narrow, by our tests."], "caution": "Some of these results are doubtful; see the notes after them.", "values": {"electron_mass_mₑ": 0.58, "electron_masses_by_direction_mₑ": {"along b": 0.53, "along c": 0.58, "along a": 0.62}, "electron_density_of_states_mass_mₑ": 0.57, "effective_density_of_conduction_states_at_300_K_per_cm3": 1.1e+19, "conduction_bottom_at": "Γ", "distance_to_the_next_conduction_band_eV": 1.98, "hole_mass_mₑ": 7.6, "hole_masses_by_direction_mₑ": {"along a": 3.5, "along b": 17, "along c": 19}, "hole_density_of_states_mass_mₑ": 16, "effective_density_of_valence_states_at_300_K_per_cm3": 1.6e+21, "valence_top_at": "near k = (0.5, 0.46, 0.25)", "distance_to_the_next_valence_band_eV": 0.0}, "structure": {"cell": {"a": 3.943, "b": 14.401, "c": 5.61}, "sites": [["Sr", "4a", 0, 0.1578, 0], ["Mg", "4a", 0, 0.4156, 0.0533], ["F", "4a", 0, 0.0844, 0.5745], ["F", "4a", 0, 0.2983, 0.2458], ["F", "4a", 0, 0.3383, 0.7685], ["F", "4a", 0, 0.4658, 0.3891]], "relaxed_in": "r²SCAN", "starting_structure": "a measured one from the Crystallography Open Database"}, "ground_state": {"method": "r²SCAN", "program": "dft", "energy_above_hull_meV_per_atom": 18, "magnetic_order": "none"}, "notes_on_the_results": {"on_the_method": {"known_error": "We have no test on bands as narrow as its holes', whose masses depend strongly on the functional, and whose real carriers often hop as small polarons, while in our tests the electrons' masses of 12 semiconductors were 8% off HSE06's."}}, "run_times": {"this_property": ["r²SCAN single point with band energies, 2 runs (12 atoms, 60 k-points): 5 s (bands at 1 k-point) and 16 s (bands at 80 k-points) on 4 vCPUs (AMD EPYC).", "r²SCAN single point with band energies, 4 runs (12 atoms, 60 k-points): from 12 s (bands at 289 k-points) to 20 s (bands at 320 k-points) on 16 vCPUs, summing to 61 s.", "BoltzTraP2, band interpolation and Boltzmann transport (12 atoms, 8 bands, 457 irreducible k-points): 7 s on 4 vCPUs (Intel Xeon).", "Together these used 18 vCPU-minutes."]}}